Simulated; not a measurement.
{"formula": "Ag3NbS4", "space_group": "P-43m", "property": "point defect", "of": {"defect": "Ho on Ag's site"}, "method": {"name": "HSE06 supercell at one k-point, with the atoms held where r²SCAN+rVV10 left them after a search in PBEsol, and corrected for its size, with the 4f electrons of Ho held in the core, as many as Ho³⁺ has", "program": "VASP 6.6.1, with our DFT code for the band gap and the permittivities, and pydefect 0.10.1 for the correction", "known_error": "This sort of defect wasn't checked systematically, but donors' levels deeper than 0.1 eV were 0.3 eV from measured ones on average, and anion vacancies' 0.5 eV; any level at which the 4f shell of Ho gains or loses an electron is missing, and so is any charge that needs one."}, "notes": ["Charges from +2 to −2 were calculated, in a supercell of 48 atoms whose images lie 10.4 Å apart. There, at one mean-value k-point, away from Γ, VASP relaxed 18 defect structures with PBEsol, and then, with r²SCAN+rVV10, the best at each charge that the defect held. A relaxation stops, often at its first step in the second functional, once it is predicted to gain under 4 meV more in the first or 8 meV in the second, and that gain is counted. One that runs out of steps may have up to 50 meV left. The size correction (after Kumagai and Oba) uses a static permittivity of 5.2.", "Each charge's spin was chosen at a k-point that splits degenerate levels, and in PBEsol unless another came close there, so a higher one may be the true one. Only the nearest neighbours are listed, so longer bonds may be left out.", "The remaining notes are on the crystal's structure and ground state.", "r²SCAN+rVV10 puts Cu's and Ag's filled d levels too high, so such a compound's gap is typically 0.6 to 1.1 eV too narrow, and can close."], "caution": "Some of these results are doubtful; see the notes after them.", "structure": {"cell": {"a": 5.988}, "sites": [["Ag", "3c", 0, 0.5, 0.5], ["Nb", "1b", 0.5, 0.5, 0.5], ["S", "4e", 0.2741, 0.2741, 0.2741]], "relaxed_in": "r²SCAN+rVV10", "starting_structure": "a calculated one, made by putting other elements into a structure from the Materials Project or the Crystallography Open Database and relaxing it with the learned potential PET-OMat"}, "values": {"host_band_gap_eV": 2.56, "stable_charges": [2, 1, 0], "transition_levels": [{"charges": "+2/+1", "above_valence_band_eV": 0.26, "below_conduction_band_eV": 2.3}, {"charges": "+1/0", "above_valence_band_eV": 0.93, "below_conduction_band_eV": 1.63}]}, "ground_state": {"method": "r²SCAN+rVV10", "program": "our DFT code", "energy_above_hull_meV_per_atom": 41, "magnetic_order": "none"}, "notes_on_the_results": {"notes": ["VASP then ran HSE06 on five of the defect's structures and on the perfect cell, with the atoms held. Those are the states that were stable in r²SCAN or might become so, and the hybrid hasn't tested any other charge. The valence-band top is the perfect cell's highest level, moved by r²SCAN's step from its k-point to the true top, and the gap of 2.6 eV is HSE06's by our DFT code.", "As the Fermi level rises through the gap, the defect's charge goes from +2 to +1, then 0. (+2/+1) lies 0.26 eV above the valence-band top and 2.30 eV below the conduction-band bottom. (+1/0) lies 0.93 eV above the valence-band top and 1.63 eV below the conduction-band bottom. No negative state was found to be stable in the gap (though the crossing (0/−1) lies only 0.01 eV inside the conduction band).", "Counting from the valence-band top, the study from r²SCAN+rVV10's energies, in the same gap, has (+2/+1) at 0.26 eV; (+1/0) at 1.09 eV.", "At a charge of +2, it has 4 S at 2.60 Å, where Ag had 4 S at 2.52 Å and 2 Nb at 2.99 Å (of which 2 Nb are now 3.29 Å away). At a charge of +1, with one unpaired electron and 94% of the atoms' spin on two Nb and one Ho, it has 4 S at 2.60 Å, where Ag had 4 S at 2.52 Å and 2 Nb at 2.99 Å (of which 2 Nb are now 3.24 Å away). At a charge of 0, with two unpaired electrons and 93% of the atoms' spin on two Nb and one Ho, it has 4 S at 2.58 Å, where Ag had 4 S at 2.52 Å and 2 Nb at 2.99 Å (of which 2 Nb are now 3.22 Å away).", "The 4f electrons of Ho are held in the core, so any band edge, level or trapping that they would bring is left out. That near the valence-band top, and at so high a charge, (+2/+1) may not lie in the gap at all, given the error of the correction for the cell's size.", "HSE06 often makes so wide a gap too narrow, by a few tenths of an eV or, in the widest, by over 2 eV, so levels may lie further from one edge or both than is given, and one just inside the true gap may be missed."]}, "run_times": {"this_property": ["Our DFT code, r²SCAN single point, 2 runs (8 atoms): 8 s (54 k-points) and 12 s (256 k-points) on 4 vCPUs (AMD EPYC).", "Our DFT code, r²SCAN single point with band energies, 2 runs (8 atoms, 54 k-points): 11 s (bands at 19 k-points) and 13 s (bands at 13 k-points) on 4 vCPUs (AMD EPYC).", "Our DFT code, HSE06 single point with band energies (8 atoms, 54 k-points, bands at 2 k-points): 43 s on 16 vCPUs (AMD EPYC).", "Our DFT code, r²SCAN single point with band energies (8 atoms, 5×5×5 k-mesh, bands at 4 k-points): 6 s on 4 vCPUs (Intel Xeon).", "Our DFT code, r²SCAN DFPT Γ-point phonons, permittivity and Born charges with their ground state (8 atoms, 5×5×5 k-mesh, further k-points of its own for the field's response): 26 s on 16 vCPUs (AMD EPYC).", "pydefect, finite-size charge corrections, 20 runs: 2 to 3 s each on 4 vCPUs (AMD EPYC), summing to 46 s.", "Its runs, timed or not, include those on the perfect crystal, and the semilocal search for the defect's structures."]}}